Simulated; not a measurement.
{"formula": "Na2Cu4S3", "space_group": "C2/m", "property": "doping limits", "method": {"name": "r²SCAN supercells of the charged native defects, at one k-point, corrected for their size, and set against HSE06's band edges", "program": "VASP 6.6.1, with our DFT code for the band edges and the permittivity, and pydefect 0.10.1 for the correction", "known_error": "Where two crystals' limits differed by 0.75 eV or more, the one with the lower value had reached the higher measured carrier density in 26 of 26 p-type pairs, mostly against three oxides, and 36 of 47 n-type ones, and in wide gaps the limits can be too hopeful by 0.7 eV or more."}, "notes": ["A limit is the Fermi level at which the first of these native defects costs nothing, and says nothing of whether a dopant dissolves or is shallow.", "The remaining notes are on the crystal's structure and ground state.", "r²SCAN puts Cu's and Ag's filled d levels too high, so such a compound's gap is typically 0.6 to 1.1 eV too narrow, and can close."], "values": {"host_band_gap_eV": 0.78, "p_type_limit_above_valence_band_eV": -0.63, "n_type_limit_below_conduction_band_eV": 0.68, "growth_for_these_limits": "the only one that competing phases leave", "are_only_lower_bounds": true}, "structure": {"cell": {"a": 15.959, "b": 3.798, "c": 10.198, "beta": 107.92}, "sites": [["Na", "4i", 0.1688, 0, 0.3423], ["Na", "4i", 0.3122, 0, 0.1573], ["Cu", "4i", 0.0896, 0, 0.0079], ["Cu", "4i", 0.0863, 0, 0.5869], ["Cu", "4i", 0.475, 0, 0.8676], ["Cu", "4i", 0.4843, 0, 0.6178], ["S", "4i", 0.0282, 0, 0.7722], ["S", "4i", 0.3355, 0, 0.8859], ["S", "4i", 0.3509, 0, 0.4554]], "relaxed_in": "r²SCAN", "starting_structure": "a measured one from the Crystallography Open Database"}, "ground_state": {"method": "r²SCAN", "program": "our DFT code", "energy_above_hull_meV_per_atom": 19, "magnetic_order": "none"}, "notes_on_the_results": {"notes": ["The limits are from vacancies of Na, Cu and S; interstitial Na, Cu and S; the antisites S on Na, S on Cu, Na on S and Cu on S. Of the sites of Cu, only three were calculated. Net charges are in brackets, with any spin. With its electrons paired, each is taken at its usual charges, or, if it has none, at growing charges of both signs, up to one that is too great for it, and beyond 4 only as far as its ions' full charges lead. Unpaired electrons are tried where one of those states has a level for them. A listed state needn't be the defect's stable one anywhere in the gap, and at a high charge may include carriers that the host traps beside it. The supercell has 54 atoms, and its images lie 9.8 Å apart. There, at one mean-value k-point, away from Γ, VASP relaxed 95 defect structures with PBEsol, and then, with r²SCAN, each defect's best at each charge that it held. A relaxation stops, often at its first step in the second functional, once it is predicted to gain under 4 meV more in the first or 8 meV in the second, and that gain is counted. One that runs out of steps may have up to 50 meV left. The size correction (after Kumagai and Oba) uses a static permittivity of 10.3 to 16.0 by axis, from our DFT code's perturbation theory with r²SCAN. That functional gives this crystal a direct gap of only 0.13 eV, so the permittivity is a rough one, from a coarse k-mesh that avoids the points of high symmetry.", "Aligned by the mean electrostatic potential, HSE06's valence-band top lies 0.61 eV below r²SCAN's, and its conduction-band bottom 0.03 eV above r²SCAN's, whose gap is 0.14 eV with the supercell's settings. The chemical potentials are bounded by the crystal's competing phases, calculated in our DFT code with r²SCAN at 0 K. Any lower form of its own formula is ignored. These energies put the crystal 19 meV per atom above its competing phases of other formulas, which is within the functional's error, so it is taken as level with them, which narrows the chemical potentials' range or fixes them.", "p-type limit: −0.63 eV, counted from the valence-band top into the gap, and so inside the band. Only with the Fermi level there would interstitial Cu (+) cost nothing. This is with chemical potentials, counted from the elements at 0 K, of −1.77 eV for Na, 0.00 eV for Cu and −0.75 eV for S, in equilibrium with elemental Cu, solid NaCu₅S₃ from our own calculations and solid Na₃Cu₄S₄ from the Materials Project.", "In that growth, with the Fermi level at the valence-band top, the formation energies, in the order in which the donors would pin it, are 0.63 eV for interstitial Cu (+), 0.98 eV for Cu on S (+), 1.47 eV for interstitial Na (+) and 2.99 eV for Na on S (+). Interstitial Cu (+) has 3 S at 2.29 to 2.39 Å, 1 Cu at 2.47 Å and 2 Na at 2.71 Å.", "n-type limit: 0.68 eV, counted from the conduction-band bottom into the gap. With the Fermi level there, the Cu vacancy (−) costs nothing. This is in the same growth.", "In that growth, with the Fermi level at the conduction-band bottom, the formation energies, in the order in which the acceptors would pin it, are −0.68 eV for the Cu vacancy (−), −0.23 eV for the Na vacancy (−), 2.06 eV for Cu on S (3−), 2.72 eV for S on Na (3−), 2.02 eV for the S vacancy (2−), 1.19 eV for Cu on S (−), 1.39 eV for S on Na (−), 5.30 eV for Na on S (3−), 4.73 eV for Na on S (2−, spin 1/2) and 3.71 eV for Na on S (−). Where a defect costs more at a greater charge, by these energies it never takes that charge with the Fermi level in the gap. For a lower form of S on Na (3−) there is only a rough estimate from PBEsol, by which it would pin the Fermi level later. Around the Cu vacancy (−), one Cu atom nearby moves 1.3 Å, to lie between two empty sites, and then has 2 S at 2.18 Å and 4 Cu at 2.50 Å.", "The S vacancy (2+), the S vacancy (+), S on Na (+), S on Cu (3+), S on Cu (+), S on Cu (2+), Na on S (3+), Na on S (2+), Cu on S (3+) and Cu on S (2+) are left out, since each doesn't hold that charge here, and takes electrons from the valence band or from distant atoms. Interstitial S (2−) is left out, since it doesn't hold that charge here, and gives electrons to the conduction band or to distant atoms. Whether a defect holds a charge was tested only in PBEsol or r²SCAN, so a state that is left out might be held with the Fermi level between r²SCAN's band edge and HSE06's. The p-type limit lies beyond r²SCAN's own band edge, so such a state could pin the Fermi level sooner. Cu on Na wasn't calculated, being neutral at the ions' usual charges. But such an added ion may take another charge, so a limit may be too hopeful. A hole or an electron in a wide orbital that is made of a band's own states is taken to move with that band's edge from r²SCAN to HSE06. The formation energies above include that change, which is 0.03 eV for Na on S (2−, spin 1/2)."]}, "run_times": {"this_property": ["Our DFT code, r²SCAN single point (18 atoms, 36 k-points): 15 s on 4 vCPUs (AMD EPYC).", "Our DFT code, HSE06 single point, 2 runs (18 atoms, 60 k-points): 3.0 to 3.8 min each on 16 vCPUs (AMD EPYC).", "Our DFT code, HSE06 single point with band energies (18 atoms, 60 k-points, bands at 5 k-points): 6.9 min on 16 vCPUs (AMD EPYC).", "Our DFT code, r²SCAN single point with band energies (18 atoms, 60 k-points, bands at 4 k-points): 18 s on 4 vCPUs (AMD EPYC).", "Our DFT code, r²SCAN DFPT permittivity and Born charges with their ground state (18 atoms, 36 k-points): 5.8 min on 16 vCPUs (AMD EPYC).", "Our DFT code, r²SCAN DFPT Γ-point phonons with their ground state (18 atoms, 36 k-points): 30 min on 16 vCPUs (AMD EPYC).", "pydefect, finite-size charge corrections, 110 runs: 2 to 4 s each on 4 vCPUs, summing to 4.8 min.", "Its runs, timed or not, include those on the perfect crystal, and any on an element, but not those behind its hull of competing phases."]}}